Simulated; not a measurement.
{"formula": "ZrPdCu2", "space_group": "Pmmn", "property": "relaxed structure and formation energy", "method": {"name": "r²SCAN", "program": "dft", "known_error": "On alloys and other crystals with few anions or none in our tests, it missed measured formation enthalpies by 0.05 eV per atom and volumes by 1.5% on average. Its competing phases and elements may have used any of our builds. Put on one zero, their energies agreed within 0.13 meV per atom in nine of ten, but about one magnetic run in fifty ended in another state."}, "notes": ["A learned potential took the relaxation's first steps, and DFT finished it. No distortion of lower symmetry was looked for, except any that an order of spins or orbitals brings, so the crystal may be unstable against one.", "The hull is built from a list of measured and predicted phases of these elements, in the same method. Most of those were relaxed by a learned potential and then loosely by DFT, which in a few left the potential's cell as it was.", "In our tests the cohesive energies of 22 transition metals missed by 0.4 eV per atom on average, and a compound carries its elements' errors in proportion.", "The states at the Fermi level are averaged over about 0.1 eV.", "The formation energy is relative to ω-Zr (lower in r²SCAN than its usual form), fcc Pd (ferromagnetic in r²SCAN, unlike the real metal; the moments lower that metal by about 10 meV per Pd atom) and fcc Cu.", "Our list of phases has no other structure of this formula, so none was compared."], "values": {"formation_energy_eV_per_atom": -0.375, "energy_above_hull_meV_per_atom": 51, "cohesive_energy_eV_per_atom": 4.77, "band_gap_eV": 0.0, "states_at_fermi_level_per_eV_per_atom": 0.46, "unenhanced_sommerfeld_coefficient_mJ_per_K2_per_mol_of_atoms": 1.08, "density_g_per_cm3": 9.05, "volume_Å3_per_atom": 14.89, "magnetic_order": "none", "dimensions_of_bonding": 3, "is_polar": false, "nearest_neighbours_Å": {"Pd–Cu": 2.63, "Zr–Pd": 2.72}, "neighbours": {"Zr": "4 Pd (2 at 2.72 and 2 at 2.77 Å) and 8 Cu (2 at 2.76, 2 at 2.77 and 4 at 2.81 Å) [anticuboctahedron]", "Pd": "8 Cu (2 at 2.63, 4 at 2.81 and 2 at 2.83 Å) and 4 Zr (2 at 2.72 and 2 at 2.77 Å) [anticuboctahedron]", "Cu": "4 Pd (1 at 2.63, 2 at 2.81 and 1 at 2.83 Å), 4 Cu (1 at 2.65, 2 at 2.71 and 1 at 2.79 Å) and 4 Zr (1 at 2.76, 1 at 2.77 and 2 at 2.81 Å) [anticuboctahedron]"}, "shortest_distances_of_other_pairs_Å": {"Zr–Zr": 3.84, "Pd–Pd": 3.93}, "lowest_mixture_of_other_formulas": [{"formula": "ZrPdCu4", "space_group": "F-43m", "share_of_atoms": 0.75, "formation_energy_eV_per_atom": -0.342, "structure_is_from": "OQMD"}, {"formula": "ZrPd", "space_group": "Cmcm", "share_of_atoms": 0.25, "formation_energy_eV_per_atom": -0.68, "structure_is_from": "the Materials Project"}], "energy_above_that_mixture_meV_per_atom": 51}, "structure": {"origin_choice": 2, "cell": {"a": 4.591, "b": 5.438, "c": 4.77}, "sites": [["Zr", "2a", 0.25, 0.25, 0.1499], ["Pd", "2b", 0.25, 0.75, 0.1746], ["Cu", "4e", 0.25, 0.5067, 0.6509]], "relaxed_in": "r²SCAN", "before_relaxation": {"source": "a calculated one from the Alexandria database", "space_group": "Pmmn", "origin_choice": 2, "cell": {"a": 4.627, "b": 5.523, "c": 4.811}, "sites": [["Zr", "2a", 0.25, 0.25, 0.1497], ["Pd", "2b", 0.25, 0.75, 0.1734], ["Cu", "4e", 0.25, 0.5068, 0.6512]]}}, "notes_on_the_results": {"notes": ["No lower state came from starting with parallel or opposed spins."]}, "run_times": {"relaxation_and_ground_state": ["The learned potential PET-MAD, first guess at the structure, which DFT may not use (8 atoms): 19 s on 4 vCPUs (AMD EPYC).", "r²SCAN single point, 7 runs (8 atoms): from 8 s (256 k-points, light settings) to 26 s (256 k-points, spin-polarised, light settings) on 4 vCPUs (AMD EPYC), summing to 1.8 min.", "r²SCAN single point, 4 runs (16 atoms, 128 k-points, spin-polarised, light settings): 12 to 16 s each on 16 vCPUs (AMD EPYC), summing to 55 s.", "r²SCAN relaxation, 2 runs (8 atoms): 10 s (300 k-points, 7 steps) and 12 s (784 k-points, 4 steps) on 16 vCPUs (AMD EPYC).", "r²SCAN single point with band energies (8 atoms, 360 k-points, bands at 320 k-points): 10 s on 16 vCPUs (AMD EPYC).", "Together these used 32 vCPU-minutes."]}}